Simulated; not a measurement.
{"formula": "La6Ag3Ga", "space_group": "P2_1/m", "property": "plasma frequency and Fermi velocity", "method": {"name": "r²SCAN", "program": "The DFT code and BoltzTraP2 26.3.1", "known_error": "In our tests on 28 metals, its plasma frequencies missed the measured ones by 13% in the median and were mostly too high, most of all in the magnets Fe and FeSn, at 1.7 and 2.6 times the measured."}, "notes": ["BoltzTraP2 interpolated the bands from 5364 irreducible k-points. The sums over the Fermi surface are at 300 K, without spin–orbit coupling. The plasma frequency is Drude's, unscreened. All electrons are taken to have one mean free path λ, which isn't calculated. Correlations that make electrons heavier are left out."], "structure": {"cell": {"a": 9.605, "b": 5.164, "c": 12.202, "beta": 102.86}, "sites": [["La", "2e", 0.0212, 0.25, 0.0958], ["La", "2e", 0.1558, 0.25, 0.7118], ["La", "2e", 0.3736, 0.25, 0.3648], ["La", "2e", 0.6146, 0.25, 0.1553], ["La", "2e", 0.627, 0.25, 0.8837], ["La", "2e", 0.7874, 0.25, 0.4944], ["Ag", "2e", 0.039, 0.25, 0.3592], ["Ag", "2e", 0.2801, 0.25, 0.9703], ["Ag", "2e", 0.8583, 0.25, 0.7544], ["Ga", "2e", 0.4405, 0.25, 0.6341]], "relaxed_in": "r²SCAN", "starting_structure": "a calculated one from the Alexandria database"}, "values": {"plasma_frequency_eV": 1.54, "rms_fermi_velocity_1e5_m_per_s": 1.79, "resistivity_times_mean_free_path_1e-16_ohm_m2": 40.5, "lowest_plasma_frequency_eV": 1.38, "highest_plasma_frequency_eV": 1.73, "resistivity_times_mean_free_path_along_best_axis_1e-16_ohm_m2": 33.3, "resistivity_times_mean_free_path_along_worst_axis_1e-16_ohm_m2": 51.8}, "ground_state": {"method": "r²SCAN", "program": "dft", "energy_above_hull_meV_per_atom": 34, "magnetic_order": "none"}, "notes_on_the_results": {"notes": ["The plasma frequency is 1.73 eV along b, 1.51 at 13° from [101] and 1.38 along [10−1], with a root mean square of 1.54. On their own k-mesh, these sums have 0.84 states per eV and atom at the Fermi level.", "The resistivity times λ is 33.3 × 10⁻¹⁶ Ω m² along b, 40.5 at 21° from the normal to the bc plane and 51.8 at 12° from [10−1], with a harmonic mean of 40.5."]}, "run_times": {"this_property": ["r²SCAN single point with band energies, 16 runs (20 atoms, 80 k-points): from 19 s (bands at 39 k-points) to 6.8 min (bands at 969 k-points) on 16 vCPUs, summing to 47 min.", "BoltzTraP2, band interpolation and Boltzmann transport, 5 runs (20 atoms): from 3 s (14 bands, 39 irreducible k-points) to 18 s (16 bands, 1,938 irreducible k-points) on 4 vCPUs (AMD EPYC), summing to 34 s.", "BoltzTraP2, band interpolation and Boltzmann transport (20 atoms, 16 bands, 5,364 irreducible k-points): 73 s on 32 vCPUs (Intel Xeon).", "Together these used 13 vCPU-hours."]}}